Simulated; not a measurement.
{"formula": "V4O5F7", "space_group": "P1", "property": "magnetic ground state among collinear orders", "method": {"name": "r²SCAN+U (U = 1 eV on V)", "program": "dft", "known_error": "On oxides and halides with a U in our tests, it told rightly whether a magnet has a net moment or is an antiferromagnet in 158 of 184, missed measured ordered moments by 0.3 μB on average, and gave an order to 10 of 11 that really have none. Its competing phases and elements may have used any of our builds. Put on one zero, their energies agreed within 0.13 meV per atom in nine of ten, but about one magnetic run in fifty ended in another state."}, "notes": ["The moments are spins alone, and a site's is that within a sphere whose radius is about 0.4 of its atom's shortest bond.", "A label such as V1 counts that element's sites, in the structure's order.", "In our tests on five chlorides and bromides, the gap in r²SCAN with a U was up to 1.5 eV too narrow. We have tested no fluoride, whose gap may be several eV too narrow.", "A U can give moments to a compound with one d electron that really has none, as it does the metal SrVO₃, and VO₂, whose ions really pair."], "caution": "Some of these results are doubtful; see the notes after them.", "values": {"magnetic_order": "ferrimagnetic", "kind_of_order_is_decided_in_this_method": false, "net_moment_μB_per_formula_unit": 1.0, "magnetisation_T": 0.058, "site_moments_μB": {"V1": 0.74, "V2": -0.73, "V3": 0.14, "V4": 0.68, "O2": 0.12, "O3": -0.08, "O4": -0.11, "O5": -0.13}, "list_of_orders": [{"order": "spins opposed in all of the V2–V4 pairs at 3.63 Å, all of the V1–V2 pairs at 3.65 Å, all at 3.70 Å, none of the V2–V4 pairs at 3.70 Å and none at 3.74 Å", "energy_meV_per_magnetic_atom": -5.1}, {"order": "spins opposed in all of the V2–V4 pairs at 3.63 Å, all of the V1–V2 pairs at 3.65 Å, none at 3.70 Å, none of the V2–V4 pairs at 3.70 Å and none at 3.74 Å", "energy_meV_per_magnetic_atom": -5.1}, {"order": "the ground state's order (spins opposed in all of the V2–V4 pairs at 3.63 Å, all of the V1–V2 pairs at 3.65 Å, all at 3.70 Å, all of the V2–V4 pairs at 3.70 Å and all at 3.74 Å)", "energy_meV_per_magnetic_atom": -5.1}, {"order": "parallel spins", "energy_meV_per_magnetic_atom": 0}]}, "structure": {"cell": {"a": 5.159, "b": 5.334, "c": 7.263, "alpha": 91.86, "beta": 89.89, "gamma": 89.82}, "sites": [["V", "1a", 0, 0, 0], ["V", "1a", 0.0769, 0.0766, 0.498], ["V", "1a", 0.4835, 0.5096, 0.9906], ["V", "1a", 0.564, 0.5851, 0.5148], ["O", "1a", 0.2548, 0.3188, 0.0437], ["O", "1a", 0.3182, 0.2582, 0.4625], ["O", "1a", 0.4469, 0.5431, 0.764], ["O", "1a", 0.7501, 0.8244, 0.5457], ["O", "1a", 0.8165, 0.7608, 0.9689], ["F", "1a", 0.1412, 0.0232, 0.756], ["F", "1a", 0.2463, 0.7557, 0.4488], ["F", "1a", 0.3173, 0.818, 0.063], ["F", "1a", 0.622, 0.5334, 0.2497], ["F", "1a", 0.75, 0.2627, 0.953], ["F", "1a", 0.8212, 0.3281, 0.5641], ["F", "1a", 0.9265, 0.0624, 0.2562]], "relaxed_in": "r²SCAN+U (U = 1 eV on V)", "starting_structure": "a calculated one from the Materials Project"}, "ground_state": {"method": "r²SCAN+U", "program": "dft", "energy_above_hull_meV_per_atom": 28}, "notes_on_the_results": {"notes": ["By their coarse meshes of k-points, the list's energies can be several meV off.", "Another structure of this formula, one from the Materials Project in space group P1 too but with its atoms arranged differently, lies 23 meV per atom below the crystal.", "The magnetic order is undecided, since the lowest states are too close to rank with confidence. One of them has opposed spins and no net moment, and the values are for another. Spins are opposed in all of the V2–V4 pairs at 3.63 Å and in all of the V1–V2 pairs at 3.65 Å. The pairs that F bridges at over 140° are V–F–V at 3.65 to 3.78 Å (144 to 155°), all opposed.", "This is the lowest state found from 33 collinear starts. The list's distances and energies, per magnetic atom, are from rougher runs with fewer k-points, on the structure relaxed from parallel spins. With the full k-points, and relaxed only where that promised a gain, this state lies 5.1 meV per magnetic atom below parallel spins. Relaxing this order promised next to no gain, so its structure is the one to which the parallel start relaxed. The gap depends on the order: in r²SCAN+U and on the same k-points, another state, with opposed spins and no net moment, has a gap that is 0.07 eV wider. The list leaves out further states, from −4.8 up. The atoms that count as magnetic here are 3/4 of the V.", "The electrons with a U may settle in several states, and this is the lowest that a search found in this cell."]}}